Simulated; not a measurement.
{"formula": "BaS", "space_group": "P6_3/mmc", "property": "orbital make-up of the electronic states", "method": {"name": "r²SCAN+rVV10, with Löwdin's projections of the states", "program": "our DFT code", "known_error": "In our tests on 61 crystals, our DFT code and VASP agreed within 0.05 eV on a centre and 1 point on a share nine times in ten, but another choice of orbitals often changes a share by 10 to 60% of itself, and typically moves a centre by 0.1 eV, or by 0.3 for an early metal's d and 0.7 for a metal's p."}, "notes": ["Our DFT code projects the states on free atoms' orbitals, made orthogonal by Löwdin's method, and our own script averages over energy, so counts and shares are approximate.", "A shell's centre is the mean energy of the middle 80% of its filled states, over all its element's atoms, and its marks are the means around their 10% and 90% points. Its count includes its share of the bonds, so a formally empty shell has one too.", "Energies are from the valence-band top, and states are counted down to −17 eV. A shell may have gaps between its marks, so its centre is a mean and needn't be a level. Weight in a distant band can pull a mark far out, and the centre too.", "The shares of the highest filled and the lowest empty state are means over any states that are degenerate with them. Those within 0.3 eV can differ, since a flatter band nearby can outweigh that state.", "The rest of the states lies in shells that aren't named, such as most elements' outer s, or in no orbital, as between the atoms. Most metals' empty p shells aren't projected on, so their neighbours' counts and shares take in part of that weight.", "The empty d shell of Ba is projected on for the shares, and not for the counts.", "The d shell of Ba is wide enough to take in part of the neighbours' states, so its weight in the filled states can be too high.", "These states are calculated without spin–orbit coupling, which would split Ba 5p.", "The remaining notes are on the crystal's structure and ground state.", "The gap in r²SCAN+rVV10 is typically 20 to 30% too narrow, by our tests."], "structure": {"cell": {"a": 4.376, "c": 7.742}, "sites": [["Ba", "2c", "1/3", "2/3", 0.25], ["S", "2a", 0, 0, 0]], "relaxed_in": "r²SCAN+rVV10", "starting_structure": "a calculated one from the Open Quantum Materials Database"}, "values": {"filled_shells": {"Ba 5p": {"electrons_per_atom": 6.0, "centre_eV": -12.07, "lower_mark_eV": -12.8, "upper_mark_eV": -11.0}, "S 3p": {"electrons_per_atom": 5.5, "centre_eV": -1.2, "lower_mark_eV": -1.9, "upper_mark_eV": -0.6}}, "shares_within_0.3_eV_of_the_valence_band_top_percent": {"S 3p": 91, "Ba 5d": 5, "the rest": 4}, "shares_within_0.3_eV_of_the_conduction_band_bottom_percent": {"Ba 5d": 89, "S 3p": 2, "the rest": 9}, "shares_of_the_highest_filled_state_percent": {"S 3p": 96, "the rest": 4}, "shares_of_the_lowest_empty_state_percent": {"Ba 5d": 91, "the rest": 9}}, "ground_state": {"method": "r²SCAN+rVV10", "program": "our DFT code", "energy_above_hull_meV_per_atom": 64, "magnetic_order": "none"}, "notes_on_the_results": {"notes": ["The highest energy at which Ba 5p holds most of the states is −11.81 eV, and the next band begins 0.60 eV above that.", "The remaining notes are on the crystal's structure and ground state.", "The crystal lies 64 meV per atom above another structure of this formula, a measured one (COD 9008600) in space group Fm-3m."]}, "run_times": {"this_property": ["Our DFT code, r²SCAN+rVV10 single point with density of states, 2 runs (4 atoms, 196 k-points, 1,575-point k-mesh for the density of states): 11 to 12 s each on 4 vCPUs (Intel Xeon).", "Of these, the runs added for the analysis of the shells (methods run: r²SCAN+rVV10) used 44 vCPU-seconds.", "Of these, the runs added for the analysis of the band edges (methods run: r²SCAN+rVV10) used 48 vCPU-seconds.", "A calculation may also rest on runs that weren't added for it."]}}